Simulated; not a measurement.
{"formula": "TlYCu2F8", "space_group": "I422", "property": "refractive index and optical absorption", "method": {"name": "r²SCAN by independent particles, moved to HSE06's gap, without excitons, local fields, phonons or spin–orbit coupling", "program": "dft", "known_error": "We have no test on magnets, and in our tests on 54 other crystals with direct gaps over 1.2 eV, it missed the refractive index measured below the gap by 3% on average."}, "notes": ["The onsets share the error of HSE06's gap. In our tests on 44 magnetic insulators of 3d metals, HSE06 missed the measured gap, mostly an edge of absorption, by 0.7 eV on average, and was usually too wide.", "The remaining notes are on the crystal's structure and ground state.", "r²SCAN can choose the wrong magnetic order, or give one to a crystal that really has none."], "caution": "Some of these results are doubtful; see the notes after them.", "values": {"refractive_index_at_long_wavelengths": 1.61, "electronic_permittivity": 2.61, "refractive_index_at_589_nm": 1.63, "refractive_index_at_589_nm_by_polarisation": {"across c": 1.63, "along c": 1.65}, "birefringence_at_long_wavelengths": 0.018, "birefringence_at_589_nm": 0.021, "abbe_number": 40, "onset_of_direct_absorption_at_1_per_μm_eV": 3.87, "onset_above_band_gap_eV": 0.0, "onset_of_direct_absorption_at_10_per_μm_eV": 3.9, "direct_absorption_at_589_nm_per_μm": 0, "efficiency_of_an_ideal_solar_cell_0.5_μm_thick_by_direct_absorption_percent": 0.1}, "structure": {"cell": {"a": 5.823, "c": 10.16}, "sites": [["Tl", "2a", 0, 0, 0], ["Y", "2b", 0, 0, 0.5], ["Cu", "4d", 0, 0.5, 0.25], ["F", "16k", 0.1287, 0.3006, 0.6235]], "relaxed_in": "r²SCAN", "starting_structure": "a calculated one, made by putting other elements into a structure from the Materials Project or the Crystallography Open Database and relaxing it with the learned potential PET-OMat"}, "ground_state": {"method": "r²SCAN", "program": "dft", "energy_above_hull_meV_per_atom": 37, "magnetic_order": "antiferromagnetic"}, "notes_on_the_results": {"notes": ["Every transition is moved up by 1.96 eV, which makes the least direct gap 3.87 eV, as in HSE06. That is also its band gap.", "The transition across r²SCAN's least direct gap is weak: its Kane energy 2|p|²/m is 0.02 eV, as a mean over polarisations (0.03 across c and 0.01 along c). That is summed over the 2 transitions within about 0.03 eV of the lowest. No transition at that point up to 3.0 eV higher has a mean Kane energy of 1 eV. But absorption is strong just above that gap, so the transition across the least direct gap doesn't describe the edge.", "Up to 11 eV, the mean ε₂, smoothed by 0.1 eV, has 7 peaks, of which the lowest in energy and the most prominent are 0.30 at 4.6 eV, 2.4 at 7.3 eV, 2.4 at 8.1 eV and 2.0 at 9.2 eV.", "The shift exceeds the gap that it corrects, so the strength of the absorption near the edge is uncertain. Where that absorption is strong, the index is uncertain too, even at long wavelengths. In a magnet one shift for all transitions is crude, and those within an ion's own shell, which colour many such crystals, are missing. If p, d or f levels of Tl form a band edge, spin–orbit coupling mixes them, which can brighten a weak or forbidden transition, though not one that parity forbids.", "The remaining notes are on the crystal's structure and ground state.", "Without a U, the gap in r²SCAN of a compound with moments on an open d shell can be several times too narrow."]}, "run_times": {"this_property": ["HSE06 single point with band energies (24 atoms, 18 k-points, bands at 6 k-points, spin-polarised): 2.0 min on 16 vCPUs (Intel Xeon).", "r²SCAN single point with independent-particle optics (24 atoms, 128 k-points, 202 bands, k·p interpolation between the k-points, spin-polarised): 38 s on 16 vCPUs (AMD EPYC).", "r²SCAN single point with independent-particle optics (24 atoms, 128 k-points, 1 k-point for the optics, 45 empty bands, spin-polarised): 77 s on 16 vCPUs (Intel Xeon).", "Together these used 63 vCPU-minutes."]}}